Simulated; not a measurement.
{"formula": "PrNi2In", "space_group": "Pmma", "property": "surface energy and work function", "of": {"face": "(1 0 1)", "terminations": ["Pr, with Ni at 0.11 Å beneath it as cut", "Ni, with In at 0.25 Å beneath it as cut"]}, "method": {"name": "r²SCAN on a slab", "program": "our DFT code", "known_error": "In our r²SCAN tests, work functions were 0.2 eV too low on average and up to 0.7 (37 faces of 16 crystals), and five elements' mean surface energies within 21% of measurement; compounds' are untested."}, "notes": ["The slab has no spin, so any moment that Ni would take up at the face is left out.", "The surface stress is rough: in our test on one face of a metal, it went from 0.8 to 1.9 N/m with the mesh and the thickness.", "The cut breaks 16.7 Pr–In (3.33 to 3.43 Å), 13.9 Pr–Ni (2.72 to 3.12 Å), 11.1 Ni–Ni (2.52 to 3.00 Å) and 2.8 Ni–In (2.74 Å) bonds per nm², for the two new faces together.", "The slab's two sides differ, so its energy and stress are their means, and any pair of numbers is in the order of the terminations.", "The slab is bare and stoichiometric. A learned potential (PET-OMat) chose its cut and starting positions, from which r²SCAN relaxed it, with its middle held. A reconstruction may have been missed, and no other thickness was tried.", "The remaining notes are on the crystal's structure and ground state.", "Pr is calculated as trivalent, with its 4f electrons held in the core, so their moment and levels are left out. Its PAW file is pslibrary's, regenerated with an added f projector that was set by agreement with VASP."], "values": {"mean_surface_energy_J_per_m2": 1.25, "work_function_eV": [2.83, 4.2], "mean_tensile_surface_stress_averaged_over_directions_N_per_m": 1.4, "outer_atoms_move_out_from_slab_middle_A": [{"Pr": 0.01}, {"Ni": -0.31}]}, "structure": {"cell": {"a": 5.208, "b": 4.062, "c": 7.152}, "sites": [["Pr", "2e", 0.25, 0, 0.2763], ["Ni", "2b", 0, 0.5, 0], ["Ni", "2e", 0.25, 0, 0.8964], ["In", "2f", 0.25, 0.5, 0.6637]], "relaxed_in": "r²SCAN", "starting_structure": "a calculated one from the Materials Project", "slab": {"atoms": 24, "thickness_A": 12.6, "surface_cell": {"a": 4.06, "b": 8.85, "gamma": 90.0}}}, "ground_state": {"method": "r²SCAN", "program": "our DFT code", "energy_above_hull_meV_per_atom": 0, "magnetic_order_without_4f_moments": "none"}, "run_times": {"this_property": ["The learned potential PET-OMat, first guess at the structure, which DFT may not use (8 atoms): 11 s on 4 vCPUs (AMD EPYC).", "The learned potential PET-OMat, screening and relaxations of candidate slabs, 3 runs (at most 112 atoms): from 49 s (1 face) to 3.1 min (13 faces) on 16 vCPUs (AMD EPYC), summing to 4.8 min.", "Our DFT code, r²SCAN relaxation in a fixed cell, 4 runs (cell with vacuum, 5 steps): from 18 s (16 atoms, 63 k-points) to 80 s (48 atoms, 30 k-points) on 16 vCPUs (AMD EPYC), summing to 3.5 min.", "Our DFT code, r²SCAN single point, 8 runs: from 17 s (8 atoms, 1,540 k-points) to 69 s (48 atoms, 56 k-points, cell with vacuum) on 16 vCPUs (AMD EPYC), summing to 4.8 min.", "Together these used 3.5 vCPU-hours.", "These runs were for 4 cuts of its faces together."]}}